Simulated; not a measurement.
{"formula": "Na2Cu2CrS4", "space_group": "Cm", "property": "relaxed structure and formation energy", "method": {"name": "r²SCAN", "program": "dft", "known_error": "On magnetic metals in our tests, it missed measured formation enthalpies by 0.08 eV per atom and volumes by 2% on average. Its competing phases and elements may have used any of our builds. Put on one zero, their energies agreed within 0.13 meV per atom in nine of ten, but about one magnetic run in fifty ended in another state."}, "notes": ["A learned potential took the relaxation's first steps, and DFT finished it. No distortion of lower symmetry was looked for, except any that an order of spins or orbitals brings, so the crystal may be unstable against one.", "The hull is built from a list of measured and predicted phases of these elements, in the same method. Most of those were relaxed by a learned potential and then loosely by DFT, which in a few left the potential's cell as it was.", "In our tests the cohesive energies of 22 transition metals missed by 0.4 eV per atom on average, and a compound carries its elements' errors in proportion.", "The states at the Fermi level are averaged over about 0.1 eV.", "A label such as Na1 counts that element's sites, in the structure's order.", "The formation energy is relative to bcc Na, fcc Cu, antiferromagnetic bcc Cr and orthorhombic S₈.", "Our list of phases has no other structure of this formula, so none was compared.", "r²SCAN can give a metal moments that are too large, or that the real one lacks, and can choose the wrong order."], "caution": "Some of these results are doubtful; see the notes after them.", "structure": {"cell": {"a": 14.351, "b": 3.526, "c": 6.758, "beta": 108.43}, "sites": [["Na", "2a", 0, 0, 0], ["Na", "2a", 0.2608, 0, 0.1228], ["Cu", "2a", 0.432, 0, 0.5581], ["Cu", "2a", 0.7492, 0, 0.6601], ["Cr", "2a", 0.0938, 0, 0.5114], ["S", "2a", 0.3455, 0, 0.7823], ["S", "2a", 0.6035, 0, 0.7647], ["S", "2a", 0.6419, 0, 0.3204], ["S", "2a", 0.9263, 0, 0.3486]], "relaxed_in": "r²SCAN", "before_relaxation": {"source": "a calculated one from the Alexandria database", "space_group": "Cm", "cell": {"a": 14.43, "b": 3.538, "c": 6.766, "beta": 107.77}, "sites": [["Na", "2a", 0, 0, 0], ["Na", "2a", 0.2659, 0, 0.1318], ["Cu", "2a", 0.4391, 0, 0.566], ["Cu", "2a", 0.749, 0, 0.6609], ["Cr", "2a", 0.0945, 0, 0.5137], ["S", "2a", 0.3462, 0, 0.7827], ["S", "2a", 0.6055, 0, 0.7681], ["S", "2a", 0.6424, 0, 0.3237], ["S", "2a", 0.9308, 0, 0.3509]]}}, "values": {"formation_energy_eV_per_atom": -0.846, "energy_above_hull_meV_per_atom": 75, "cohesive_energy_eV_per_atom": 3.65, "band_gap_eV": 0.0, "states_at_fermi_level_per_eV_per_atom": 0.3, "unenhanced_sommerfeld_coefficient_mJ_per_K2_per_mol_of_atoms": 0.7, "density_g_per_cm3": 3.62, "volume_Å3_per_atom": 18.02, "magnetic_order": "ferromagnetic", "kind_of_order_is_decided_in_this_method": false, "net_moment_μB_per_formula_unit": 2.45, "dimensions_of_bonding": 3, "is_polar": true, "nearest_neighbours_Å": {"Cu–S": 2.23, "Cr–S": 2.31, "Na–S": 2.85}, "neighbours": {"Na1": "7 S at 2.85 to 3.06 Å", "Na2": "7 S at 2.92 to 3.26 Å and 1 Cu at 3.18 Å", "Cu1 and Cu2": "4 S at 2.23 to 2.41 Å and 2 Cr at 2.77 to 3.01 Å [CuS₄, with angles of 86 to 121°]", "Cr": "5 S (1 at 2.31, 2 at 2.41 and 2 at 2.43 Å) and 4 Cu (2 at 2.77 and 2 at 3.01 Å)", "S1": "3 Cu (2 at 2.23 and 1 at 2.24 Å) and 3 Na (2 at 2.85 and 1 at 2.92 Å)", "S2": "2 Cu at 2.41 Å, 2 Cr at 2.43 Å and 4 Na (2 at 3.06 and 2 at 3.26 Å)", "S3": "1 Cu at 2.33 Å, 2 Cr at 2.41 Å and 4 Na (2 at 3.03 and 2 at 3.04 Å)", "S4": "2 Cu at 2.25 Å, 1 Cr at 2.31 Å and 3 Na (1 at 2.87 and 2 at 2.96 Å)"}, "shortest_distances_of_other_pairs_Å": {"Na–Cr": 3.29, "Cu–Cu": 3.41, "Na–Na": 3.53, "Cr–Cr": 3.53}, "lowest_mixture_of_other_formulas": [{"formula": "NaCu2S2", "space_group": "P-3m1", "share_of_atoms": 0.556, "formation_energy_eV_per_atom": -0.643, "structure_is_from": "Alexandria"}, {"formula": "NaCrS2", "space_group": "R-3m", "share_of_atoms": 0.444, "formation_energy_eV_per_atom": -1.269, "structure_is_from": "the Materials Project"}], "energy_above_that_mixture_meV_per_atom": 75}, "notes_on_the_results": {"notes": ["Through its 7 S, Na1 shares faces with 3 Na and 1 Cr, edges with 4 Na, 3 Cu and 1 Cr, and corners with 8 Cu and 4 Cr. Through its 7 S, Na2 shares faces with 3 Na, edges with 4 Na, 3 Cu and 2 Cr, and corners with 7 Cu and 6 Cr. Through its 4 S, Cu1 shares edges with 3 Na and 2 Cr, and corners with 7 Na and 5 Cu (Cu–S–Cu 99 to 131°). Through its 4 S, Cu2 shares edges with 3 Na and 2 Cr, and corners with 8 Na and 5 Cu (Cu–S–Cu 99 to 131°). Through its 5 S, Cr shares a face with 1 Na, edges with 3 Na, 4 Cu and 2 Cr, and corners with 10 Na.", "The magnetic order is undecided, since the lowest states are too close to rank with confidence.", "Its electrons could fill whole bands, but these overlap the next by at least 0.87 eV."]}, "run_times": {"relaxation_and_ground_state": ["The learned potential PET-OMat, first guess at the structure, which DFT may not use (9 atoms): 7 s on 4 vCPUs (Intel Xeon).", "r²SCAN single point, 2 runs (9 atoms): 18 s (288 k-points, light settings) and 26 s (60 k-points, spin-polarised) on 4 vCPUs (Intel Xeon).", "r²SCAN single point, 14 runs (spin-polarised): from 6 s (9 atoms, 288 k-points, light settings) to 2.7 min (36 atoms, 160 k-points) on 16 vCPUs, summing to 13 min.", "r²SCAN relaxation, 2 runs (spin-polarised): 34 s (9 atoms, 288 k-points, 7 steps) and 2.6 min (36 atoms, 72 k-points, 5 steps) on 16 vCPUs (Intel Xeon).", "r²SCAN single point with band energies (9 atoms, 640 k-points, bands at 348 k-points, spin-polarised): 58 s on 16 vCPUs (Intel Xeon).", "Together these used 4.5 vCPU-hours."]}}